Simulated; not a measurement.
{"series": "A radical breaks one of a surface atom's bonds (the etchant: H; the surface: Si(100)-(2×1), with one F on each dimer atom; the site: 1; the atom's end groups at first: F; the atom that the radical attacks: the reacting one; the kind of bond: one to the solid; the earlier steps' gas: F₂)", "what_changes": "the number of earlier steps on that atom, and where an atom has unlike bonds the one that breaks", "about": "These values are gathered from the members' own records, and the series may have further members that aren't given here. A pair of members is compared in the methods that have both. The methods disagree on it if two put it in opposite orders, each by more than any stated margin, and it's otherwise too close to tell if one is within that margin. Signs are counted likewise. A percentage is null where the mean size is within the margin. Agreement between methods doesn't show that they're right.", "quantities": [{"quantity": "the largest rise on the whole way from the reactants to the products, any desorption included, in eV"}, {"quantity": "the reaction energy, in eV", "methods_and_checks": ["Plane-wave PAW DFT on slabs in the DFT code, with no zero-point terms. A learned potential proposed the structures, r²SCAN+rVV10 converged them, and any other method is a single point on those. For five abstractions of H from silanes and germane by H or Br atoms in the gas, whose measured activation energies are 0.03 to 0.22 eV, r²SCAN+rVV10 and HSE06-D3(BJ) gave no barrier, and CCSD(T) on r²SCAN+rVV10's paths was 67% too low, so all missed our mark. The highest step of one atom's removal didn't predict the measured activation energies of eight whole etches of Si and SiO₂, and missed our mark. Three of those, all by halogens or their atoms, had a stage for which no path to a stable product was found, and the other five were off by 0.8 eV on average (about 80%). RPBE has no dispersion term, so can put a state that dispersion binds, as it does a large adsorbed molecule, far too high. The methods' agreement is therefore also counted without it. A value “on a cluster” is a hybrid's on the slab, corrected to the named method on a cluster that is cut from it, and so isn't independent of that hybrid's."], "agreement": {"margin": 0.03, "all methods but CCSD(T) on a cluster and RPBE and ωB97M-V on a cluster": {"on_each_pair's_order": {"agree": 6, "disagree": 0}}, "all methods": {"on_each_pair's_order": {"agree": 5, "disagree": 1}}, "HSE06-D3(BJ) against r²SCAN+rVV10": {"on_each_pair's_order": {"agree": 6, "disagree": 0}, "mean_difference": 0.07, "mean_absolute_difference_as_percent_of_the_mean_size": 6.5}, "rev-vdW-DF2 against r²SCAN+rVV10": {"on_each_pair's_order": {"agree": 6, "disagree": 0}, "mean_difference": -0.117, "mean_absolute_difference_as_percent_of_the_mean_size": 8.4}, "CCSD(T) on a cluster against r²SCAN+rVV10": {"on_each_pair's_order": {"agree": 6, "disagree": 0}, "mean_difference": 0.015, "mean_absolute_difference_as_percent_of_the_mean_size": 8.6}, "RPBE against r²SCAN+rVV10": {"on_each_pair's_order": {"agree": 5, "disagree": 1}, "mean_difference": -0.107, "mean_absolute_difference_as_percent_of_the_mean_size": 29.3}, "ωB97M-V on a cluster against r²SCAN+rVV10": {"on_each_pair's_order": {"agree": 3, "disagree": 0}, "mean_difference": -0.01, "mean_absolute_difference_as_percent_of_the_mean_size": 5.1}}}]}